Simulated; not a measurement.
{"formula": "MnSbS3", "space_group": "Pnma", "property": "electric field gradients and quadrupole couplings", "method": {"name": "r²SCAN+rVV10", "program": "dft", "known_error": "In our tests on 74 crystals, none a known magnet or with a U, 83 quadrupole couplings lay typically 10% from the measured ones, but small ones can be far off, and in four salts with nearly degenerate d orbitals Fe's Mössbauer splittings were mostly 1.6 to 3 times too large."}, "notes": ["The gradients are for atoms at rest. Vzz is the tensor's principal value of largest size. A coupling is the size of eQVzz/h, for the isotope's tabulated quadrupole moment Q (Stone, IAEA, INDC(NDS)-0833, 2021). A site's number counts its element's sites in the structure's order.", "Spin–orbit coupling is left out, which can move the gradients at and beside Sb. In our tests it moved some heavy elements' by next to nothing, and Bi's in Bi₂Se₃ by over half.", "The remaining notes are on the crystal's structure and ground state.", "r²SCAN+rVV10 can give a metal moments that are too large, or that the real one lacks, and can choose the wrong order."], "caution": "Some of these results are doubtful; see the notes after them.", "structure": {"cell": {"a": 8.684, "b": 3.737, "c": 12.821}, "sites": [["Mn", "4c", 0.1448, 0.25, 0.0432], ["Sb", "4c", 0.0223, 0.25, 0.6474], ["S", "4c", 0.1661, 0.25, 0.4785], ["S", "4c", 0.2878, 0.25, 0.2008], ["S", "4c", 0.5065, 0.25, 0.6076]], "relaxed_in": "r²SCAN+rVV10", "starting_structure": "a calculated one from the Alexandria database"}, "values": {"sites": {"Mn": {"Vzz_1e21_V_per_m2": -0.94, "asymmetry": 0.32, "isotope": "55Mn", "quadrupole_coupling_size_MHz": 7.52, "highest_NQR_line_MHz": 2.21}, "Sb": {"Vzz_1e21_V_per_m2": -20.8, "asymmetry": 0.22, "isotope": "121Sb", "quadrupole_coupling_size_MHz": 273, "highest_NQR_line_MHz": 81.0}, "S1": {"Vzz_1e21_V_per_m2": 6.53, "asymmetry": 0.24, "isotope": "33S", "quadrupole_coupling_size_MHz": 11.0, "highest_NQR_line_MHz": 5.53}, "S2": {"Vzz_1e21_V_per_m2": -6.96, "asymmetry": 0.08, "isotope": "33S", "quadrupole_coupling_size_MHz": 11.7, "highest_NQR_line_MHz": 5.84}, "S3": {"Vzz_1e21_V_per_m2": -3.09, "asymmetry": 0.74, "isotope": "33S", "quadrupole_coupling_size_MHz": 5.18, "highest_NQR_line_MHz": 2.82}}}, "ground_state": {"method": "r²SCAN+rVV10", "program": "dft", "energy_above_hull_meV_per_atom": 6, "magnetic_order": "antiferromagnetic"}, "notes_on_the_results": {"notes": ["By Löwdin's projections, Sb's p orbital along the axis of Vzz holds 0.90 electrons, and the two across it 0.74 each on average. These counts move charge from anions to cations, so they compare only between sites with like neighbours, and to about 0.03 electron. In our tests an imbalance of under 0.2 electron followed the gradient poorly.", "At Mn, S1, S2 and S3, a coarser mesh of k-points may change the gradient by up to a quarter, or by 0.04 × 10²¹ V/m² where it is small.", "The gradients are those of the magnetic state, whose order, uneven filling of the orbitals or slight distortion can give a site a gradient or an asymmetry that the structure's symmetry forbids. Where it makes a site's atoms differ, the largest is given. Vzz runs from +6.19 to +6.53 at S1. An NQR line leaves out the hyperfine field of that order, which would split it.", "The remaining notes are on the crystal's structure and ground state.", "Against the structure on which the magnetic orders were first compared, the lowest one's relaxation strains the crystal by up to 1.2% and shifts atoms by up to 0.07 Å.", "The ground state's bands, in r²SCAN+rVV10, touch or overlap only slightly, and that functional can close a real gap."]}, "run_times": {"this_property": ["r²SCAN+rVV10 single point with electric field gradients, 2 runs (40 atoms, spin-polarised): 76 s (72 k-points) and 1.9 min (126 k-points) on 16 vCPUs (AMD EPYC).", "r²SCAN+rVV10 single point (40 atoms, 112 k-points, spin-polarised): 3.1 min on 16 vCPUs (AMD EPYC).", "Together these used 1.7 vCPU-hours."]}}